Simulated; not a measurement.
{"formula": "C5H11NO2S", "space_group": "C2/c", "property": "refractive index and optical absorption", "method": {"name": "r²SCAN+rVV10 by independent particles, moved to HSE06's gap, without excitons, local fields, phonons or spin–orbit coupling", "program": "dft", "known_error": "In our tests on three crystals of molecules or rare-gas atoms the refractive index was 6 to 9% too high, partly because their relaxed cells are denser than the measured ones."}, "notes": ["The onsets rest on HSE06's gap, which is too narrow in such crystals, and leave out excitons, which lower a real edge and so take back much of that error, or reverse it. In our two tests, that gap lay 0.3 and 0.4 eV above the measured edge of absorption.", "Coordinates of k are in the reciprocal axes of the conventional cell.", "The remaining notes are on the crystal's structure and ground state.", "In a crystal of molecules, the gap in r²SCAN+rVV10 was typically 35 to 45% narrower than by G₀W₀ in our tests."], "structure": {"cell": {"a": 30.525, "b": 4.664, "c": 9.729, "beta": 92.97}, "sites": [["C", "8f", 0.0422, 0.1584, 0.1075], ["C", "8f", 0.1087, 0.1829, 0.928], ["C", "8f", 0.1292, 0.3201, 0.8047], ["C", "8f", 0.1738, 0.1928, 0.7739], ["C", "8f", 0.1943, 0.374, 0.6632], ["H", "8f", 0.0092, 0.2249, 0.1313], ["H", "8f", 0.0423, 0.073, 0.591], ["H", "8f", 0.0649, 0.2156, 0.1935], ["H", "8f", 0.1044, 0.0486, 0.4146], ["H", "8f", 0.1075, 0.2969, 0.7122], ["H", "8f", 0.1294, 0.2176, 0.0219], ["H", "8f", 0.1335, 0.4503, 0.3246], ["H", "8f", 0.171, 0.0291, 0.2394], ["H", "8f", 0.1962, 0.0316, 0.965], ["H", "8f", 0.2017, 0.3942, 0.9485], ["H", "8f", 0.236, 0.164, 0.8693], ["O", "8f", 0.1866, 0.3017, 0.5394], ["O", "8f", 0.2157, 0.4102, 0.2036], ["N", "8f", 0.2039, 0.1965, 0.8987], ["S", "8f", 0.0557, 0.3439, 0.9526]], "relaxed_in": "r²SCAN+rVV10", "starting_structure": "a measured one from the Crystallography Open Database"}, "values": {"refractive_index_at_long_wavelengths": 1.65, "electronic_permittivity": 2.71, "refractive_index_at_589_nm": 1.66, "refractive_index_at_589_nm_by_polarisation": {"at 31° from a": 1.65, "along b": 1.65, "at 28° from c": 1.7}, "birefringence_at_long_wavelengths": 0.048, "birefringence_at_589_nm": 0.05, "abbe_number": 52, "onset_of_direct_absorption_at_1_per_μm_eV": 5.61, "onset_above_band_gap_eV": 0.58, "onset_of_direct_absorption_at_10_per_μm_eV": 6.94, "direct_absorption_at_589_nm_per_μm": 0, "efficiency_of_an_ideal_solar_cell_0.5_μm_thick_by_direct_absorption_percent": 0.0}, "ground_state": {"method": "r²SCAN+rVV10", "program": "dft", "energy_above_hull_meV_per_atom": 96, "magnetic_order": "none"}, "notes_on_the_results": {"notes": ["Every transition is moved up by 1.01 eV, which makes the least direct gap 5.36 eV, as in HSE06. The band gap in HSE06 is 5.03 eV, and without phonons nothing is absorbed between the two.", "The transition across r²SCAN+rVV10's least direct gap, at the zone-boundary point k = (1, 0, 0), is forbidden or nearly so: its Kane energy 2|p|²/m is under 0.01 eV. The first transition at that point whose mean Kane energy is 1 eV or more lies 1.97 eV higher.", "Some polarisation reaches 1 per μm at 5.57 eV, and each has done so by 5.78 eV. But they don't all reach it at once until 6.00 eV.", "Up to 12 eV, the mean ε₂, smoothed by 0.1 eV, has peaks of 2.0 at 7.9 eV, 2.4 at 8.7 eV and 2.7 at 9.4 eV."]}, "run_times": {"this_property": ["HSE06 single point with band energies (80 atoms, 10 k-points, bands at 5 k-points): 54 s on 32 vCPUs (Intel Xeon).", "r²SCAN+rVV10 single point with independent-particle optics (80 atoms, 36 k-points, 286 bands, k·p interpolation between the k-points): 1.9 min on 16 vCPUs (Intel Xeon).", "r²SCAN+rVV10 single point with independent-particle optics (80 atoms, 36 k-points, 1 k-point for the optics, 115 empty bands): 40 s on 16 vCPUs (Intel Xeon).", "Together these used 70 vCPU-minutes."]}}